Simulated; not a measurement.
{"subject": "A step of wet etching: the Si–Si bond of SiH₂–Si on an edge of a ten-atom cage cut from silicon and capped with H, as on a (100) face, attacked in water by H₂SO₅, as an oxidant, with 3 further water molecules", "context": "The cluster is a free molecule that stands for one site of silicon, with no lattice to hold it. The etchant is met in sulfuric acid with H₂O₂. Clusters and etchants are crossed systematically, so this needn't be a workable etch, and one step's rate isn't a film's etch rate.", "cluster_smiles": "[SiH2]1[SiH]2[SiH2][SiH]3[SiH2][SiH]1[SiH2][SiH:2]([SiH2]2)[SiH2:1]3", "etchant_smiles": "[OH:3][O:4]S(O)(=O)=O", "numbered_atoms": "1 is the centre, 2 leaves it, and 3 or an atom like it attacks, and parts from 4. Protons on N, O, S and halogens are free to move, so the names are of the starting forms.", "total_charge": 0, "method": {"search": "A learned potential (OrbMol-v2), with a correction for the solvent that we fitted to DFT, searched at random for the complexes, intermediates and saddles, with protons passing directly or by way of the other molecules. It kept only paths on which the named etchant breaks the named bond, though a water may bind the centre too, and which leave the cluster's other bonds whole. So an attack by another of the molecules, on another bond or on a capping group may be faster. Most of that search ran on a quicker network that we taught to copy the potential, which then refined the lowest. A further search sought only a 1,2-shift, in which the oxidant's O binds one end of the bond, and the other end moves on to it as the oxidant splits. All structures are closed shells, so no path by way of radicals, or of the solid's own electrons and holes, was searched.", "structures_and_vibrations": "B3LYP-D4 in PySCF, in a C-PCM continuum of water with SMD's radii (but at least 2 Å for metals), then converged the lowest candidates, followed each saddle downhill to both its ends by relaxations in short steps, and gave the vibrations, by differences of its forces. Its basis is def2-SVP on H to F, and def2-TZVP on heavier atoms without the main groups' f functions, with diffuse functions on N, chalcogens and halogens. Every structure, vibration and energy here is from DFT or beyond. ", "energies": "Final energies are single points by PySCF, in the def2-TZVPD basis with density fitting, in SMD's continuum of water at 25 °C, with SMD18's radii for Br and I and at least 2 Å for each metal. Elements past Kr have def2's scalar-relativistic core potentials, and there is no other relativity, no spin–orbit coupling and no counterpoise correction. The second continuum is C-PCM, with 1.2 times the van der Waals radii (1.32 Å for H, and at least 2.4 Å for metals) and no surface tensions. The values in a vacuum are on the same structures. There most ions with two or more negative charges don't bind their last electrons, which only the basis holds in. CCSD(T) is a composite estimate of its basis limit in a vacuum, with ωB97M-V's solvation energy added: Hartree–Fock in quadruple zeta, MP2's correlation extrapolated from triple and quadruple zeta (both by PySCF), and Psi4's DLPNO-CCSD(T) less its local MP2 in triple zeta, with its normal cut-offs, but for a tight one on pairs and looser ones on triples. The bases are jun-cc-pV(n+d)Z for H, B to F and Al to Cl, cc-pwCVnZ for the d block, and aug-cc-pwCVnZ less its highest diffuse shell for the heavier p block, with core potentials from Cu on. The d block's outer cores and the heavier p block's d shells are correlated, and other cores are frozen. On 14 small reactions of ours, the local approximation was 0.014 eV (0.6% of their mean size) from canonical CCSD(T) on average, and at most 0.04 eV (3%), and bound every complex a little too weakly.", "charges_and_bond_orders": "Charges, Wiberg's bond orders (both in intrinsic atomic orbitals) and frontier levels are ωB97M-V's in SMD. Atoms are numbered by their lines in that point's own structure, and angles are in degrees.", "free_energies": "A free energy adds to each method's energy the zero-point and thermal terms of a rigid rotor and harmonic oscillator, with Grimme's free-rotor entropy for soft modes, at 1 mol/L. Each state is the lowest arrangement that was found for it, with no symmetry number or entropy of conformers, so values are for one bond. Changes of conformer and of hydrogen bonds, the moves of protons away from an intermediate's centre or within the reactants' and products' complexes, and a metal's uptake of water are all taken to be fast.", "barriers_and_rates": "The barrier is the largest rise in free energy along the path, from the separate reactants, their complex, or any intermediate that is reached before that rise's top. B3LYP-D4, with estimated thermal terms, judges which minima off the path are so reached. But where such a minimum seemed deep enough to raise the barrier, and its way in lay within about 30 kJ/mol of that top, ωB97M-V at 25 °C settles it for all methods. Every method's barrier is along the path that is lowest by ωB97M-V, which needn't be its own lowest. Rates are Eyring's, with no tunnelling or recrossing. The continuum is that of pure water at 25 °C at every temperature, which is a rough stand-in for a hot or concentrated bath, and its own entropy is counted in the energy. Bringing molecules together costs a gas's entropy here, so a barrier from the separate reactants probably grows too fast with temperature, by roughly 15 kJ/mol in 100 K, and these rates give no reliable activation energy."}, "known_errors": "These calculations missed their check against measurements, in every method. On 31 measured rates of molecules in water, ωB97M-V's barriers are 13 kJ/mol (17%) off on average, which is over a hundredfold in rate. It orders 49 of 53 clearly different pairs of molecules' rates rightly, but its differences are about as far off as the measured ones are large. Against 19 etch rates of Si, Ge and their compounds, each taken as one site's barrier, it's 27 kJ/mol (30%) off, and orders only 16 of 21 clear pairs rightly, so it doesn't predict selectivities. Its 22 activation energies are 30 kJ/mol (51%) too low on average. No molecule tested an oxidation, fluoride's attack on Si, or any bond of Si or Ge but Si–O, and nothing tested HfO₂, ZrO₂, a low-k film or any III–V compound but AlN. For Si–Si and Si–H bonds, ωB97M-V's barriers are 4 kJ/mol (5%) off on average against five etch rates of silicon, in baths with no oxidant. In our oxidations by peroxides, ωB97M-V is on average 14 kJ/mol (about 12% of the barrier) above CCSD(T) at 100 highest saddles whose O–O is over 1.7 Å, by up to 49, but on average level with it at 292 shorter ones. So a barrier with a long O–O is probably too high, and its choice between two mechanisms with unlike O–O lengths is unreliable. The products' complex is the lowest oxidised form that was found, which may lie further steps beyond the last saddle. In our own tests, three new searches in place of the one, with an earlier and less thorough way of following them up, moved 102 barriers by 4 kJ/mol (6%) on average, 13 of them by over 10, and by at most 26. Converging and vibrating the structures again in a triple-zeta basis on every atom moved 21 smaller cases' barriers by 1.2 kJ/mol (1.4%) on average, and by at most 4. The forces leave out the grid's response. Adding it, on a finer grid, moved 34 structures' free energies by 0.3 kJ/mol on average (0.4% of a typical barrier), and by at most 3.", "separate_reactants": {"about": "The zero of every level is the cluster alone at 1 mol/L, and the etchant together with its waters at 1 mol/L, each in the continuum. That leaves out the coming together of HSO₅⁻ and H₃O⁺ from a dilute bath, whose free energy is +20 kJ/mol by ωB97M-V at 1 mol/L, from three waters round each.", "cluster": {"centre": "Si10", "centre's_charge": 0.24, "centre's_neighbours": [{"atoms": "Si10–Si8", "group": "SiH(Si)(Si), which leaves", "length_ang": 2.347, "bond_order": 0.99, "charge": 0.03}, {"atoms": "Si10–Si4", "group": "SiH(Si)(Si)", "length_ang": 2.348, "bond_order": 0.99, "charge": 0.03, "angle_from_the_leaving_atom": 110}, {"atoms": "Si10–H25", "group": "H", "length_ang": 1.49, "bond_order": 0.96, "charge": -0.1, "angle_from_the_leaving_atom": 110}, {"atoms": "Si10–H26", "group": "H", "length_ang": 1.49, "bond_order": 0.96, "charge": -0.1, "angle_from_the_leaving_atom": 110}], "highest_filled_eV": -9.508, "lowest_empty_eV": 0.382}, "etchant_with_its_waters": {"molecules": "HSO₅⁻ + H₃O⁺ + 2 H₂O", "highest_filled_eV": -10.793}}, "mechanism": "oxidation in one step", "lowest_path_found": [{"point": "the reactants' complex", "molecules": "Si₁₀H₁₆ + HSO₅⁻ + H₃O⁺ + 2 H₂O", "free_energy_at_25_C_kJ_per_mol": {"ωB97M-V": 31.9, "PBE0-D3(BJ)": 31.5, "r²SCAN-D4": 34.7, "LC-ωPBE-D3(BJ)": 30.4, "ωB97M-V in C-PCM": 38.8}, "energy_without_thermal_terms_by_ωB97M-V_kJ_per_mol": -24.4, "centre": "Si10", "centre's_charge": 0.24, "centre's_neighbours": [{"atoms": "Si10–Si8", "group": "SiH(Si)(Si), which leaves", "length_ang": 2.347, "bond_order": 0.99, "charge": 0.03}, {"atoms": "Si10–Si4", "group": "SiH(Si)(Si)", "length_ang": 2.347, "bond_order": 0.99, "charge": 0.03, "angle_from_the_leaving_atom": 110}, {"atoms": "Si10–H34", "group": "H", "length_ang": 1.488, "bond_order": 0.96, "charge": -0.1, "angle_from_the_leaving_atom": 110}, {"atoms": "Si10–H35", "group": "H", "length_ang": 1.49, "bond_order": 0.96, "charge": -0.1, "angle_from_the_leaving_atom": 110}]}, {"point": "saddle 1", "what": "Between the two ends of its descents, Si8–O11 forms, Si10–O11 forms, Si10–Si8 breaks, O11–O12 breaks, H36 moves from O11 to O18 and H37 moves from O19 to O14.", "unstable_mode_per_cm": "532i", "that_mode_mostly_changes": ["O11–O12", "Si8–O11", "Si10–O11"], "free_energy_at_25_C_kJ_per_mol": {"ωB97M-V": 142.8, "PBE0-D3(BJ)": 125.8, "r²SCAN-D4": 97.9, "LC-ωPBE-D3(BJ)": 160.5, "ωB97M-V in C-PCM": 164.6}, "energy_without_thermal_terms_by_ωB97M-V_kJ_per_mol": 91.4, "centre": "Si10", "centre's_charge": 0.55, "centre's_neighbours": [{"atoms": "Si10–Si8", "group": "SiH(Si)(Si), which leaves", "length_ang": 2.442, "bond_order": 0.77, "charge": 0.01}, {"atoms": "Si10–Si4", "group": "SiH(Si)(Si)", "length_ang": 2.457, "bond_order": 0.79, "charge": -0.07, "angle_from_the_leaving_atom": 97}, {"atoms": "Si10–O11", "group": "O(O)", "length_ang": 1.857, "bond_order": 0.41, "charge": -0.51, "hydrogen_bonds_accepted": 1, "angle_from_the_leaving_atom": 73}, {"atoms": "Si10–H34", "group": "H", "length_ang": 1.489, "bond_order": 0.92, "charge": -0.15, "angle_from_the_leaving_atom": 119}, {"atoms": "Si10–H35", "group": "H", "length_ang": 1.495, "bond_order": 0.9, "charge": -0.16, "angle_from_the_leaving_atom": 125}], "other_changing_bonds": [{"atoms": "Si8–O11", "length_ang": 2.602, "bond_order": 0.14}, {"atoms": "O11–O12", "length_ang": 1.644, "bond_order": 0.76}, {"atoms": "O11–H36", "length_ang": 1.405, "bond_order": 0.26}, {"atoms": "O14–H37", "length_ang": 1.435, "bond_order": 0.23}, {"atoms": "O18–H36", "length_ang": 1.08, "bond_order": 0.57}, {"atoms": "O19–H37", "length_ang": 1.055, "bond_order": 0.59}]}, {"point": "the products' complex", "molecules": "Si₁₀H₁₆O + HSO₄⁻ + H₃O⁺ + 2 H₂O", "free_energy_at_25_C_kJ_per_mol": {"ωB97M-V": -443.4, "PBE0-D3(BJ)": -416.8, "r²SCAN-D4": -422.0, "LC-ωPBE-D3(BJ)": -438.4, "ωB97M-V in C-PCM": -442.3}, "energy_without_thermal_terms_by_ωB97M-V_kJ_per_mol": -506.7, "centre": "Si10", "centre's_charge": 0.84, "centre's_neighbours": [{"atoms": "Si10–Si8", "group": "SiH(O)(Si)(Si), which leaves", "length_ang": 3.142, "bond_order": 0, "charge": 0.67}, {"atoms": "Si10–Si4", "group": "SiH(Si)(Si)", "length_ang": 2.347, "bond_order": 0.95, "charge": -0.01}, {"atoms": "Si10–O11", "group": "O(Si)", "length_ang": 1.671, "bond_order": 0.7, "charge": -0.97, "hydrogen_bonds_accepted": 1}, {"atoms": "Si10–H34", "group": "H", "length_ang": 1.48, "bond_order": 0.93, "charge": -0.14}, {"atoms": "Si10–H35", "group": "H", "length_ang": 1.489, "bond_order": 0.9, "charge": -0.16}]}], "barrier": {"at_25_C_kJ_per_mol": {"ωB97M-V": 142.8, "PBE0-D3(BJ)": 125.8, "r²SCAN-D4": 97.9, "LC-ωPBE-D3(BJ)": 160.5, "ωB97M-V in C-PCM": 164.6}, "range_over_the_methods_kJ_per_mol": 66.7, "that_range_as_percent_of_ωB97M-V's_barrier": 47, "by_ωB97M-V_it_runs": "from the separate reactants to saddle 1", "its_parts_by_ωB97M-V_kJ_per_mol": {"energy_in_a_vacuum": 194.6, "the_continuum": -103.2, "zero_point_energy": -3.7, "thermal_enthalpy": 1.5, "minus_T_times_entropy": 53.6}, "the_same_rise_by_the_structures'_B3LYP-D4_kJ_per_mol": 133.0}, "rates": [{"celsius": 25, "barrier_by_ωB97M-V_kJ_per_mol": 142.8, "log10_of_the_rate_per_second_with_1_mol_per_L_of_etchant_with_its_parts_together": {"ωB97M-V": -12.2, "PBE0-D3(BJ)": -9.2, "r²SCAN-D4": -4.4, "LC-ωPBE-D3(BJ)": -15.3, "ωB97M-V in C-PCM": -16.0}}, {"celsius": 80, "barrier_by_ωB97M-V_kJ_per_mol": 153.6, "log10_of_the_rate_per_second_with_1_mol_per_L_of_etchant_with_its_parts_together": {"ωB97M-V": -9.9, "PBE0-D3(BJ)": -7.3, "r²SCAN-D4": -3.2, "LC-ωPBE-D3(BJ)": -12.5, "ωB97M-V in C-PCM": -13.1}}, {"celsius": 130, "barrier_by_ωB97M-V_kJ_per_mol": 163.4, "log10_of_the_rate_per_second_with_1_mol_per_L_of_etchant_with_its_parts_together": {"ωB97M-V": -8.2, "PBE0-D3(BJ)": -6.0, "r²SCAN-D4": -2.4, "LC-ωPBE-D3(BJ)": -10.5, "ωB97M-V in C-PCM": -11.1}}], "rival_saddles": [{"between_the_same_states_as": "saddle 1", "point": "saddle 2", "what": "Between the two ends of its descents, Si8–O11 forms, Si10–O11 forms, Si10–Si8 breaks, O11–O12 breaks and H36 moves from O11 to O12.", "unstable_mode_per_cm": "543i", "that_mode_mostly_changes": ["O11–O12", "Si10–O11", "Si8–O11"], "free_energy_at_25_C_kJ_per_mol": {"ωB97M-V": 152.0, "PBE0-D3(BJ)": 123.5, "r²SCAN-D4": 87.6, "LC-ωPBE-D3(BJ)": 173.6, "ωB97M-V in C-PCM": 154.0}, "energy_without_thermal_terms_by_ωB97M-V_kJ_per_mol": 108.7, "centre": "Si10", "centre's_charge": 0.4, "centre's_neighbours": [{"atoms": "Si10–Si8", "group": "SiH(Si)(Si), which leaves", "length_ang": 2.453, "bond_order": 0.78, "charge": 0.06}, {"atoms": "Si10–Si4", "group": "SiH(Si)(Si)", "length_ang": 2.407, "bond_order": 0.88, "charge": -0.01, "angle_from_the_leaving_atom": 100}, {"atoms": "Si10–O11", "group": "OH(O)", "length_ang": 2.135, "bond_order": 0.26, "charge": -0.41, "hydrogen_bonds_accepted": 0, "angle_from_the_leaving_atom": 70}, {"atoms": "Si10–H34", "group": "H", "length_ang": 1.48, "bond_order": 0.94, "charge": -0.12, "angle_from_the_leaving_atom": 118}, {"atoms": "Si10–H35", "group": "H", "length_ang": 1.483, "bond_order": 0.94, "charge": -0.12, "angle_from_the_leaving_atom": 119}], "other_changing_bonds": [{"atoms": "Si8–O11", "length_ang": 2.66, "bond_order": 0.13}, {"atoms": "O11–O12", "length_ang": 1.747, "bond_order": 0.67}, {"atoms": "O12–H36", "length_ang": 2.019, "bond_order": 0}]}], "net_reaction": {"about": "That bond's reaction with the neutral reagent, between separate molecules in the continuum with no explicit water, each at 1 mol/L but for water, which is pure. The path's own products may differ from these, as by taking up water. Against eight measured equilibria, ωB97M-V's net reactions are 28 kJ/mol (109%) too favourable for the four in which HF replaces a borate's OH, and 6 (47%) off on average for the rest.", "smiles": "O=S(=O)(O)OO + [SiH2]1[SiH]2[SiH2][SiH]3[SiH2][SiH]1[SiH2][SiH]([SiH2]2)[SiH2]3 >> O1[SiH2][SiH]2[SiH2][SiH]3[SiH2][SiH]1[SiH2][SiH]([SiH2]2)[SiH2]3 + O=S(=O)(O)O", "free_energy_at_25_C_kJ_per_mol": {"ωB97M-V": -485.6, "PBE0-D3(BJ)": -460.4, "r²SCAN-D4": -467.6, "LC-ωPBE-D3(BJ)": -477.9, "CCSD(T)": -488.1, "ωB97M-V in C-PCM": -486.8}, "energy_without_thermal_terms_by_ωB97M-V_kJ_per_mol": -489.1}, "other_saddles_or_held_points": {"about": "These are the structures' own B3LYP-D4 energies, with no thermal terms, above the reactants' complex. None is on the paths above.", "list": [{"between": ["the reactants' complex", "a side reaction's product"], "is_a_saddle": true, "energy_kJ_per_mol": 79.3, "changing_bonds_ang": ["Si–O 2.97", "Si–H 1.59", "O–O 1.76", "O–H 1.40"]}]}, "starts_in_the_search": 33819, "doubts": ["Some of these results are doubtful; see the notes after them."], "series": ["A bond on an edge of a ten-atom cage cut from silicon and capped with H, as on a (100) face, in which what changes is the centre's groups", "Si–Si bonds of a centre with H in cages cut from silicon, in which what changes is the site", "MH₂–M′ in a ten-atom cage, as on a (100) face, in which what changes is the elements", "SiH₂–Si on an edge of a ten-atom cage cut from silicon and capped with H, as on a (100) face with each etchant"], "structures_ang": {"the separate cluster": ["Si 2.608 -0.470 -0.555", "Si 1.339 -1.629 1.045", "Si -0.480 -2.666 -0.016", "Si -1.821 -1.046 -1.058", "Si -0.543 0.114 -2.649", "Si 1.279 1.159 -1.601", "Si 0.479 2.664 0.014", "Si -0.793 1.516 1.619", "Si 0.545 -0.113 2.651", "Si -2.605 0.468 0.556", "H 3.126 -1.426 -1.574", "H 3.776 0.179 0.103", "H 2.189 -2.660 1.708", "H -1.287 -3.418 0.986", "H 0.016 -3.638 -1.030", "H -2.979 -1.706 -1.727", "H -0.052 -0.833 -3.688", "H -1.392 1.138 -3.322", "H 2.089 1.896 -2.615", "H -0.364 3.701 -0.643", "H 1.624 3.352 0.674", "H -1.299 2.478 2.642", "H -0.253 -0.840 3.678", "H 1.694 0.539 3.339", "H -3.433 -0.253 1.562", "H -3.466 1.494 -0.097"], "the reactants' complex": ["Si -1.733 -1.466 -3.334", "Si -0.459 0.117 -4.515", "Si 1.826 -0.396 -4.361", "Si 2.467 -0.472 -2.103", "Si 1.178 -2.133 -1.062", "Si -1.085 -1.509 -1.074", "Si -1.514 0.636 -0.223", "Si -0.170 2.215 -1.321", "Si -0.782 2.249 -3.586", "Si 2.091 1.621 -1.109", "O -1.056 -2.317 3.010", "O -0.043 -1.483 2.422", "S 1.354 -1.519 3.313", "O 0.963 -1.135 4.673", "O 1.885 -2.858 3.229", "O 2.089 -0.493 2.593", "O 0.912 2.132 2.970", "O -0.521 1.033 4.760", "O -2.598 -0.165 3.749", "H -1.539 -2.811 -3.947", "H -3.177 -1.119 -3.451", "H -0.876 0.127 -5.948", "H 2.617 0.635 -5.090", "H 2.100 -1.715 -4.998", "H 3.914 -0.822 -2.005", "H 1.683 -2.416 0.302", "H 1.302 -3.387 -1.859", "H -1.903 -2.522 -0.346", "H -2.946 0.956 -0.489", "H -1.304 0.715 1.245", "H -0.392 3.563 -0.718", "H -2.211 2.652 -3.707", "H 0.038 3.248 -4.327", "H 2.473 1.582 0.329", "H 2.941 2.647 -1.777", "H -1.688 -1.624 3.340", "H 1.404 1.341 2.664", "H 0.431 2.454 2.190", "H -1.388 0.674 4.370", "H 0.059 0.217 4.875", "H -0.033 1.580 4.025", "H -3.356 -0.278 4.346", "H -2.957 0.244 2.943"], "saddle 1": ["Si -2.323 -3.990 0.358", "Si -1.134 -3.546 -1.618", "Si -2.360 -2.104 -2.995", "Si -2.607 -0.082 -1.834", "Si -4.038 -0.574 -0.039", "Si -2.892 -1.985 1.439", "Si -0.916 -0.875 2.031", "Si 0.448 -0.436 0.168", "Si 0.829 -2.377 -1.104", "Si -0.627 1.245 -1.241", "O 0.899 2.030 -0.530", "O 1.236 3.539 -1.086", "S 2.781 3.594 -1.477", "O 3.536 3.425 -0.211", "O 2.906 4.943 -1.998", "O 3.058 2.527 -2.419", "O 2.682 1.290 3.009", "O 0.880 2.771 1.841", "O 4.191 1.293 0.888", "H -1.501 -4.840 1.265", "H -3.560 -4.755 0.032", "H -0.792 -4.829 -2.299", "H -1.599 -1.907 -4.264", "H -3.670 -2.718 -3.363", "H -3.389 0.828 -2.739", "H -5.310 -1.221 -0.476", "H -4.413 0.669 0.695", "H -3.695 -2.286 2.661", "H -1.235 0.417 2.705", "H -0.132 -1.693 3.001", "H 1.784 -0.130 0.751", "H 1.538 -2.009 -2.363", "H 1.759 -3.233 -0.311", "H -0.168 1.424 -2.646", "H -1.505 2.348 -0.744", "H 0.864 2.426 0.817", "H 3.894 2.162 0.369", "H 3.100 1.655 3.808", "H 2.338 0.415 3.260", "H 1.544 2.209 2.360", "H -0.001 2.629 2.232", "H 3.628 1.232 1.732", "H 3.971 0.518 0.336"], "the products' complex": ["Si -2.567 2.491 -2.211", "Si -3.156 0.290 -2.785", "Si -4.168 -0.746 -0.939", "Si -2.680 -0.791 0.878", "Si -2.140 1.432 1.382", "Si -1.051 2.473 -0.414", "Si 0.896 1.440 -1.209", "Si 0.528 -0.779 -1.884", "Si -1.233 -0.884 -3.446", "Si -0.987 -2.339 0.384", "O 0.269 -1.795 -0.576", "O 0.634 -0.036 1.818", "S 1.102 -0.411 3.140", "O 2.009 -1.584 3.075", "O 1.995 0.794 3.682", "O 0.079 -0.562 4.154", "O 3.857 1.402 1.878", "O 4.252 -0.586 -0.002", "O 2.621 -2.344 0.713", "H -1.955 3.168 -3.388", "H -3.796 3.245 -1.839", "H -4.109 0.306 -3.933", "H -4.575 -2.132 -1.302", "H -5.397 0.013 -0.574", "H -3.398 -1.408 2.035", "H -3.460 2.124 1.488", "H -1.454 1.613 2.682", "H -0.734 3.883 -0.041", "H 2.039 1.559 -0.272", "H 1.269 2.154 -2.467", "H 1.764 -1.299 -2.529", "H -1.562 -2.306 -3.743", "H -0.697 -0.262 -4.691", "H -0.367 -2.889 1.610", "H -1.628 -3.464 -0.350", "H 2.708 1.033 3.013", "H 1.791 -2.211 0.180", "H 4.684 1.667 2.314", "H 3.565 2.191 1.390", "H 3.328 -1.632 0.385", "H 5.173 -0.885 0.049", "H 2.385 -2.077 1.677", "H 4.166 0.142 0.663"], "saddle 2": ["Si 0.090 -0.428 4.688", "Si 1.657 0.265 3.083", "Si 1.296 2.495 2.466", "Si -0.870 2.647 1.584", "Si -2.391 2.172 3.304", "Si -2.095 -0.070 3.911", "Si -2.431 -1.316 1.957", "Si -0.819 -0.857 0.300", "Si 1.398 -0.936 1.089", "Si -1.288 1.431 -0.451", "O -1.564 0.076 -2.077", "O -2.085 0.265 -3.734", "S -0.823 0.011 -4.662", "O 0.167 1.042 -4.360", "O -0.326 -1.340 -4.366", "O -1.415 0.127 -5.984", "O 2.217 0.707 -2.554", "O 1.554 -1.746 -2.593", "O 3.451 -3.209 -3.525", "H 0.287 -1.873 4.988", "H 0.305 0.336 5.948", "H 3.042 0.059 3.598", "H 2.306 2.889 1.444", "H 1.436 3.411 3.632", "H -1.098 4.057 1.131", "H -3.789 2.378 2.833", "H -2.157 3.075 4.465", "H -3.081 -0.493 4.947", "H -2.334 -2.778 2.231", "H -3.781 -1.044 1.390", "H -0.953 -1.977 -0.669", "H 2.321 -0.393 0.061", "H 1.695 -2.385 1.268", "H -0.316 2.084 -1.358", "H -2.695 1.847 -0.667", "H -2.292 -0.556 -1.901", "H 2.031 1.156 -1.715", "H 1.491 0.975 -3.166", "H 3.512 -3.180 -4.494", "H 0.811 -1.660 -3.272", "H 2.295 -2.333 -2.985", "H 1.912 -0.783 -2.478", "H 3.329 -4.148 -3.309"]}, "notes_on_the_results": {"doubts": ["By r²SCAN-D4 and ωB97M-V in C-PCM, saddle 2 is lower than saddle 1, so their own lowest path would cross that one."]}, "run_times": ["search by a learned potential (OrbMol-v2) plus a model of solvation, 5 runs (43 atoms): 482 to 1,071 s each on 32 vCPUs (AMD EPYC, Intel Xeon).", "convergence of saddles, with the descents to their ends, by B3LYP-D4 in C-PCM water, in PySCF, 10 runs (43 atoms): 4,251 to 17,755 s each on 32 vCPUs (AMD EPYC, Intel Xeon).", "relaxation of the lowest candidates by B3LYP-D4 in C-PCM water, in PySCF, 5 runs (43 atoms): 1,974 to 9,104 s each on 32 vCPUs (AMD EPYC).", "vibrations by B3LYP-D4 in C-PCM water, in PySCF, 17 runs (26 to 43 atoms): 543 to 3,134 s each on 32 vCPUs (AMD EPYC, Intel Xeon).", "def2-TZVPD single points in PySCF, in four functionals in SMD water, and in ωB97M-V also in C-PCM and a vacuum, 7 runs (43 atoms): 1,575 to 2,490 s each on 16 vCPUs (AMD EPYC, Intel Xeon).", "search by a learned potential (OrbMol-v2) plus a model of solvation, 6 runs (17 to 43 atoms): 37 to 1,101 s each on 16 vCPUs (AMD EPYC, Intel Xeon).", "relaxation of the lowest candidates by B3LYP-D4 in C-PCM water, in PySCF, 2 runs (26 to 27 atoms): 52 to 148 s each on 16 vCPUs (AMD EPYC, Intel Xeon).", "relaxation of the lowest candidates by B3LYP-D4 in C-PCM water, in PySCF, 2 runs (17 atoms): 199 to 1,300 s each on 8 vCPUs (AMD EPYC).", "vibrations by B3LYP-D4 in C-PCM water, in PySCF, 2 runs (17 atoms): 233 to 281 s each on 16 vCPUs (AMD EPYC).", "def2-TZVPD single points in PySCF, in four functionals in SMD water, and in ωB97M-V also in C-PCM and a vacuum, 5 runs (7 to 26 atoms): 83 to 874 s each on 4 vCPUs (AMD EPYC).", "search by a learned potential (OrbMol-v2) plus a model of solvation, 2 runs (7 to 8 atoms): 141 to 193 s each on 4 vCPUs (AMD EPYC).", "relaxation of the lowest candidates by B3LYP-D4 in C-PCM water, in PySCF, 2 runs (7 to 8 atoms): 51 to 68 s each on 4 vCPUs (AMD EPYC).", "vibrations by B3LYP-D4 in C-PCM water, in PySCF, 2 runs (7 to 8 atoms): 86 to 151 s each on 4 vCPUs (AMD EPYC).", "def2-TZVPD single points in PySCF, in four functionals in SMD water, and in ωB97M-V also in C-PCM and a vacuum (27 atoms): 681 s on 8 vCPUs (Intel Xeon)."]}